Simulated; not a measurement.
{"title": "H• breaking the Ge–Si dimer bond of (*Si)₂(*SiH)GeH, from the Ge side, on Si₀.₅Ge₀.₅(100)-(2×1), with one H on each dimer atom, at site 3", "sort": "a radical's attack on a dimer bond", "process": "chemical etching, by neutral molecules or atoms in a vacuum, with no ions, light or solvent", "equation": "(*Si)₂(*SiH)GeH + H(g) → (*Si)₂GeH₂ + *SiH•", "notation": "A star marks an atom that is bound to the rest of the solid, a dot a dangling bond, and (g) one molecule or atom in the gas.", "surface": "Si₀.₅Ge₀.₅(100)-(2×1), with one H on each dimer atom.", "molecules": ["H, hydrogen atom"], "series": [{"series": "A radical breaks one of a surface atom's bonds (the etchant: H; the surface: Si₀.₅Ge₀.₅(100)-(2×1), with one H on each dimer atom; the site: 3; the atom's end groups: H; the atom's bonds to the solid: 3; the atom that the radical attacks: the reacting one; the kind of bond: one to the solid)", "what_changes": "the bond", "here": "to *SiH (a dimer bond)"}, {"series": "A radical breaks one of a surface atom's bonds (the etchant: H; the atom's end groups: H; the atom's bonds to the solid: 3; the atom that the radical attacks: the reacting one; the kind of bond: one to the solid)", "what_changes": "the surface and its site, and where an atom has unlike bonds the one that breaks", "here": "Si₀.₅Ge₀.₅(100)-(2×1), with one H on each dimer atom; site 3; (*Si)₂(*SiH)GeH; bond to *SiH (a dimer bond)"}, {"series": "A radical breaks one of a surface atom's bonds (the etchant: H; the surface: Si₀.₅Ge₀.₅(100)-(2×1), with one H on each dimer atom; the site: 3; the atom's end groups at first: H; the atom that the radical attacks: the reacting one; the kind of bond: one to the solid; the earlier steps' gas: H₂)", "what_changes": "the number of earlier steps on that atom, and where an atom has unlike bonds the one that breaks", "here": "0, (*Si)₂(*SiH)GeH, bond to *SiH (a dimer bond)"}], "method": {"slab": "The slab was cut from the bulk crystal, with 7 atomic layers and an H-capped back. The lowest 2 layers and their H are held. For this record DFT relaxed all but the 32 held atoms of the slab's 80 (Ge₂₈Si₂₈H₂₄), in a periodic cell of 11.07 by 11.07 Å at 90° (1.22 nm²) that is 25 Å high.", "dft": "Plane-wave PAW DFT, with a cutoff of 510 eV (around which the plane waves fade out), a 2×2 mesh of k-points shifted from Γ by 0.5 and 0.5 of a step, Gaussian smearing of 0.01 eV and a dipole correction. Each gas is one molecule in a box, at the same cutoff. Structures were converged on r²SCAN+rVV10's own forces, to 0.03 eV/Å unless a doubt says otherwise, by our optimiser, in which a learned potential only chooses the next point. Each energy is then a single point with a search for lower electronic states, magnetic ones included. The values in HSE06-D3(BJ), rev-vdW-DF2, RPBE and ωB97M-V are such single points on r²SCAN+rVV10's structures, and not those methods' own minima or saddles. RPBE has no dispersion term, so can put a state that dispersion binds, as it does a large adsorbed molecule, far too high.", "search": "Paths were searched with the potential PET-MAD (PET-MAD-S 1.6, learned from r²SCAN without spin), with D3(BJ) added. From 1 choice of reacting atoms it relaxed 80 poses with the bonds half made, tried to climb from 3 of them to saddles, and drove the bonds from 10 other starts, and found 4 paths, repeats included. The lowest paths, if any, were then tried in DFT. A lower path, or another reaction altogether, may exist. Any barrier between the gas and the path's start wasn't searched for in DFT. Beside those counts, a second search from 24 new starts, with another learned potential, offered DFT no further path. Paths that begin after some other reaction were refused. The lowest product was also sought by a second search, from new starts. Products with no other broken bond were also sought from every side of the bond. The searches for paths gave DFT none of this step. In a further try DFT led the etchant to the bond along 5 open lines, which PET-MAD had helped to choose. On a line, one of the etchant's atoms was held near points 0.2 Å apart while the rest relaxed roughly, and was then let go. Saddles were sought freely from the humps of any line that ended as asked. Of 5 starts, 1 gave the step's new bonds with no other change, and 4 took the etchant to another atom or bond. The path that is given came from that try.", "zero_point_terms": "They are harmonic, from the vibrations of 9 atoms at and around the reacting bonds, with all the others held.", "warnings": "The optimiser's points go through the program's interface for dynamics, which can warn of a trajectory's energy whenever the search jumps to an unrelated structure. A real change of electronic state at a given structure shows against its single point, and is then listed as a doubt."}, "known_errors": ["For five abstractions of H from silanes and germane by H or Br atoms in the gas, whose measured activation energies are 0.03 to 0.22 eV, r²SCAN+rVV10 and HSE06-D3(BJ) gave no barrier, and CCSD(T) on r²SCAN+rVV10's paths was 67% too low, so all missed our mark. The highest step of one atom's removal didn't predict the measured activation energies of eight whole etches of Si and SiO₂, and missed our mark. Three of those, all by halogens or their atoms, had a stage for which no path to a stable product was found, and the other five were off by 0.8 eV on average (about 80%).", "In a random 44 steps with a whole barrier, a harder search from another seed moved that by a mean 0.04 eV (3%), and lowered no highest saddle by over 0.05 eV, but in two it found only a barrier 0.3 or 0.5 eV (5 or 48%) higher. Of eight with a partial or stray path, it lowered one by 1.05 eV (75% of those barriers' mean). Of 11 with no barrier, it gave a saddle in one. ", "Energies are electronic ones, extrapolated to no smearing, with no zero-point, thermal or entropy terms and no spin–orbit coupling. They hold for this slab and coverage, and the slab's size wasn't varied for this case."], "doubts": ["Semilocal DFT spreads an unpaired electron too widely, which usually lowers a radical's barriers, and can remove them.", "The alloy is one random arrangement, with each layer half Ge and every dimer Si–Ge, whereas Ge gathers at a real face."], "reacting_bonds": {"mechanism_searched": "The radical binds to the reacting Ge atom, and the bond parts. An attack on the bond's other atom is another step.", "site_and_mechanism": "directly", "bonds_to_form": ["Ge50–H81"], "bonds_to_break": ["Ge50–Si53"]}, "outcome": "No barrier was found along this path. DFT followed it to the reacted state. It starts 0.07 eV below the reactants apart, with the gas's nearest atom 2.7 Å from one of the surface's. The etchant was led in along one line, and was let go 1.7 Å from the atom at which it was aimed. From any point to a later one the energy rose by no more than 0.01 eV. A free etchant may well be drawn to another atom first.", "values": [{"quantity": "barrier from the path's start to its end", "definition": "No saddle was found, in r²SCAN+rVV10. The other methods didn't test that.", "eV": {"r²SCAN+rVV10": 0.0}}, {"quantity": "reaction energy", "definition": "The energy of the path's end less that of the reactants apart. It's negative where the step releases energy. The product is the minimum in which this path ends, and may not be the lowest.", "eV": {"r²SCAN+rVV10": -1.15, "HSE06-D3(BJ)": -1.09, "rev-vdW-DF2": -1.2, "RPBE": -0.94, "ωB97M-V": -1.07}, "agreement": "The slab's 4 methods with dispersion agree on the sign, and span 0.13 eV, or 11% of r²SCAN+rVV10's value. RPBE, without dispersion, has the same sign as r²SCAN+rVV10.", "zero_point_term_to_add_eV": {"r²SCAN+rVV10": 0.17}}], "notes": ["A separate search over sites and conformers found no product of this equation alone that lies more than 0.05 eV below this path's."], "states": {"about": "All of these are r²SCAN+rVV10's, unless a key names another method. An atom's number is its place in the cell, and a bonded neighbour is any atom within about 1.3 times the sum of the covalent radii, which at a saddle can be a mere contact. Energies count from the surface before the step, with any arriving gas far away. Stiff vibrations are the harmonic ones above 1300 cm⁻¹, of the atoms around the reacting bonds alone. Bader's charges are left out where their basins were doubtful, and on a slab with covalent bonds between like atoms, where their signs can mislead. Löwdin's are on another scale, and are too positive by the electrons that their orbitals miss, as their mean shows. Atoms' moments are Hirshfeld's. A slab's gap and edges are those of the whole thin slab at its k-points, surface states and underside included, so they aren't the material's own. Those points omit Γ, so they can overstate even the slab's gap, and serve only to compare states. The dipole is the whole cell's, and is positive where its positive end is on top.", "in_order": [{"state": "the surface before the step", "is": "a minimum", "lengths_Å": {"Ge50–Si53": 2.44}, "stiff_vibrations_per_cm": [2062, 2161], "bonded_neighbours_Å": {"Ge50": "H74 1.54, Si47 2.40, Si42 2.41, Si53 2.44", "Si53": "H77 1.49, Ge46 2.38, Ge45 2.39, Ge50 2.44"}, "loewdin_charges_e": {"Ge50": 0.02, "Si53": 0.23, "mean of all atoms": 0.03}, "gap_eV": {"r²SCAN+rVV10": 1.68, "HSE06-D3(BJ)": 2.07}, "band_edges_from_the_vacuum_eV": {"r²SCAN+rVV10": {"highest_filled": -5.06, "lowest_empty": -3.38}, "HSE06-D3(BJ)": {"highest_filled": -5.27, "lowest_empty": -3.2}}, "dipole_e_Å": 0.01}, {"state": "the arriving gas", "is": "an atom of H", "bonded_neighbours_Å": {"H81": "none"}, "loewdin_charges_e": {"H81": 0.0, "mean of all atoms": 0.0}, "moments_muB": {"molecule": 1.0, "H81": 1.0}}, {"state": "the path's start", "is": "no minimum, but the outer end of the line along which the etchant was led", "energy_eV": -0.07, "lengths_Å": {"Ge50–H81": 3.83, "Ge50–Si53": 2.45}}, {"state": "the path's end", "is": "a minimum", "energy_eV": -1.15, "lengths_Å": {"Ge50–H81": 1.54, "Ge50–Si53": 3.96}, "stiff_vibrations_per_cm": [2055, 2074, 2124], "bonded_neighbours_Å": {"Ge50": "H74 1.53, H81 1.54, Si47 2.39, Si42 2.40", "Si53": "H77 1.50, Ge46 2.36, Ge45 2.37", "H81": "Ge50 1.54"}, "loewdin_charges_e": {"Ge50": 0.12, "Si53": 0.17, "H81": -0.03, "mean of all atoms": 0.03}, "moments_muB": {"cell": 1.0, "Si53": 0.63}, "gap_eV": {"r²SCAN+rVV10": 1.33, "HSE06-D3(BJ)": 1.64}, "dipole_e_Å": 0.0}]}, "structures": {"about": "Positions in Å of the reacting groups and the atoms that hold them, with the vacuum along +z. The minima and saddles are r²SCAN+rVV10's. The slab is periodic in its plane, so two bonded atoms may be printed a cell apart.", "the path's start": "Si42 6.98 6.84 13.84; Ge45 9.63 4.24 13.85; Ge46 12.35 6.99 13.92; Si47 9.78 9.61 13.91; Ge50 8.79 7.78 15.10; Si53 10.52 6.05 15.13; H74 8.41 8.15 16.54; H77 10.86 5.66 16.53; H81 5.99 8.57 17.59", "the path's end": "Si42 6.96 6.87 13.85; Ge45 9.65 4.20 13.85; Ge46 12.39 6.97 13.93; Si47 9.75 9.65 13.92; Ge50 8.27 8.33 15.23; Si53 11.06 5.52 15.23; H74 9.01 7.54 16.32; H77 11.93 4.62 16.07; H81 7.29 9.28 15.95"}, "run_times": ["search for the step's paths with the learned potential PET-MAD and D3(BJ), 2 runs (81 atoms): 300 to 1,303 s each on 16 vCPUs (AMD EPYC, Intel Xeon).", "starts for a second search with the learned potential PET-MAD and D3(BJ), 2 runs (81 atoms): 100 to 157 s each on 8 vCPUs (AMD EPYC).", "searches for saddles and their ends with a learned potential, and not DFT, 2 runs (81 atoms): 31 to 37 s each on one shared H100.", "r²SCAN+rVV10 relaxation, with the learned potential PET-MAD choosing the steps, 4 runs (80 to 81 atoms): 45 to 286 s each on 16 vCPUs (AMD EPYC, Intel Xeon).", "r²SCAN+rVV10 single point, with a search for lower electronic states, 8 runs (80 to 81 atoms): 102 to 348 s each on 16 vCPUs (AMD EPYC, Intel Xeon).", "r²SCAN+rVV10 relaxation of a molecule in the DFT code, with the learned potential PET-MAD choosing the steps (1 atoms): 36 s on 8 vCPUs (AMD EPYC).", "r²SCAN+rVV10 single point of a molecule in the DFT code, with a search for lower electronic states (1 atoms): 39 s on 8 vCPUs (AMD EPYC).", "r²SCAN+rVV10 search for saddles and their ends in the DFT code, with the learned potential PET-MAD choosing the steps, 2 runs (81 atoms): 895 to 2,520 s each on 16 vCPUs (AMD EPYC, Intel Xeon).", "search for the lowest product with the learned potential PET-MAD and D3(BJ) (81 atoms): 133 s on 16 vCPUs (Intel Xeon).", "rev-vdW-DF2 single point of a molecule in the DFT code, with a search for lower electronic states (1 atoms): 11 s on 8 vCPUs (AMD EPYC).", "RPBE single point of a molecule in the DFT code, with a search for lower electronic states (1 atoms): 8 s on 8 vCPUs (AMD EPYC).", "HSE06-D3(BJ) single point of a molecule in the DFT code, with a search for lower electronic states (1 atoms): 8 s on 8 vCPUs (AMD EPYC).", "ωB97M-V single point of a molecule in the DFT code, with a search for lower electronic states (1 atoms): 20 s on 8 vCPUs (AMD EPYC).", "rev-vdW-DF2 single point, with a search for lower electronic states, 4 runs (80 to 81 atoms): 64 to 179 s each on 16 vCPUs (AMD EPYC, Intel Xeon).", "RPBE single point, with a search for lower electronic states, 4 runs (80 to 81 atoms): 60 to 90 s each on 16 vCPUs (AMD EPYC, Intel Xeon).", "HSE06-D3(BJ) single point, with a search for lower electronic states, 3 runs (80 to 81 atoms): 16 to 19 s each on one H200.", "ωB97M-V single point, with a search for lower electronic states, 2 runs (80 to 81 atoms): 37 to 44 s each on one H200.", "r²SCAN+rVV10 force constants by finite differences in the DFT code, 5 runs (80 to 81 atoms): 298 to 1,022 s each on 16 vCPUs (AMD EPYC).", "r²SCAN+rVV10 force constants by finite differences in the DFT code (1 atoms): 29 s on 8 vCPUs (AMD EPYC).", "single points of a molecule or a capped cluster in HSE06-D3(BJ), ωB97M-V, r²SCAN+rVV10, in a triple-zeta basis, in the DFT code, 3 runs (1 to 26 atoms): 4 to 66 s each on 8 vCPUs (AMD EPYC).", "CCSD(T) of a molecule or a capped cluster in a triple-zeta basis, with MP2 in a quadruple-zeta one, in the DFT code, 2 runs (25 to 26 atoms): 359 to 757 s each on 32 vCPUs (AMD EPYC, Intel Xeon).", "CCSD(T) of a molecule or a capped cluster in a triple-zeta basis, with MP2 in a quadruple-zeta one, in the DFT code (1 atoms): 3 s on 8 vCPUs (AMD EPYC).", "search for open lines to the bond with the learned potential PET-MAD and D3(BJ) (81 atoms): 272 s on 16 vCPUs (AMD EPYC).", "r²SCAN+rVV10 search for a direct attack in the DFT code, with the learned potential PET-MAD choosing the steps, 5 runs (81 atoms): 815 to 1,938 s each on 16 vCPUs (AMD EPYC, Intel Xeon).", "first guesses at the step's saddles with the learned potential PET-MAD and D3(BJ) (81 atoms): 194 s on 16 vCPUs (AMD EPYC).", "relaxations with a learned potential, and not DFT (81 atoms): 7 s on one shared H100.", "checks of the proposed structures with the learned potential PET-MAD and D3(BJ) (81 atoms): 19 s on 8 vCPUs (AMD EPYC).", "search for an intact product with the learned potential PET-MAD and D3(BJ) (81 atoms): 259 s on 16 vCPUs (AMD EPYC).", "HSE06-D3(BJ) single point, with a search for lower electronic states (81 atoms): 349 s on 16 vCPUs (AMD EPYC).", "ωB97M-V single point, with a search for lower electronic states (81 atoms): 1,615 s on 16 vCPUs (AMD EPYC)."]}